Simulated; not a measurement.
{"formula": "YScO3", "space_group": "Pnma", "property": "core-level binding energy in X-ray photoemission", "of": {"line": "Sc 2p3/2"}, "method": {"name": "HSE06 without the valence electrons' spin–orbit coupling, with a core electron taken out of one atom in a supercell of 80 atoms, and the valence electrons relaxed (ΔSCF)", "program": "dft", "known_error": "In our tests without moments, this calculation in HSE06 missed 25 measured lines of B to Ti by 0.45 eV on average, mostly on the low side."}, "notes": ["The hole leaves the supercell charged. The DFT code adds 0.48 eV for its periodic images, with the electrons' permittivity of 4.2 to 4.4 that it gives in r²SCAN.", "Counted from the valence band's top, an energy tells as much of that top as of the atom's charge, and a spectrum that is counted from the Fermi level would lie higher.", "The energies are the calculation's own, with no measured line to set their scale. In the supercell, the DFT code's search for a lower state of the electrons was off. Satellites, vibrations and surfaces are left out.", "The remaining notes are on the crystal's structure and ground state.", "The gap in r²SCAN is typically 20 to 30% too narrow, by our tests."], "values": {"binding_energy_from_the_valence_band_top_eV": 397.41, "counted_from": "the valence band's top"}, "structure": {"cell": {"a": 5.712, "b": 7.911, "c": 5.421}, "sites": [["Y", "4c", 0.0631, 0.25, 0.4803], ["Sc", "4a", 0, 0, 0], ["O", "4c", 0.4433, 0.25, 0.6292], ["O", "8d", 0.1939, 0.5677, 0.691]], "relaxed_in": "r²SCAN", "starting_structure": "a calculated one from the Materials Project"}, "ground_state": {"method": "r²SCAN", "program": "dft", "energy_above_hull_meV_per_atom": 15, "magnetic_order": "none"}, "notes_on_the_results": {"notes": ["The same calculation in plain r²SCAN gives 400.39 eV. Part of that difference is the core's own, and alike in all of the element's crystals."]}, "run_times": {"this_property": ["HSE06 single point (20 atoms, 32 k-points): 24 s on 16 vCPUs (AMD EPYC).", "r²SCAN DFPT permittivity and Born charges with their ground state (20 atoms, 36 k-points, further k-points of its own for the field's response): 10 s on 16 vCPUs (AMD EPYC).", "pydefect, image-charge correction: 1 s on 4 vCPUs (AMD EPYC).", "HSE06 ΔSCF core-level binding energy from a ground state and a spin-polarised core-hole run (80 atoms, 8 k-points): 39 min on 32 vCPUs (Intel Xeon).", "r²SCAN single point (20 atoms, 32 k-points): 9 s on 4 vCPUs (AMD EPYC).", "r²SCAN ΔSCF core-level binding energy from a ground state and a spin-polarised core-hole run (80 atoms, 8 k-points): 79 s on 16 vCPUs (AMD EPYC).", "Together these used 21 vCPU-hours."]}}